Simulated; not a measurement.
{"formula": "Ac3WO7", "space_group": "Cmcm", "property": "Bader charges", "method": {"name": "r²SCAN+U (U = 3 eV on W), with Bader's analysis of the density", "program": "our DFT code", "known_error": "In our tests on over 100 crystals, our DFT code's and VASP's mean charges of an element differed by 0.01 e in the median, and by about 0.3 e at most, in perchlorates, where our DFT code's match a calculation with all the electrons."}, "notes": ["Sites are numbered by element in the order of the structure's list, and are given only where an element's atoms differ by 0.05 e or more.", "A Bader charge is not an oxidation state: in a salt it's usually smaller, and in an alloy it also counts how the atoms share the space.", "Our own script averages the atoms' charges, and gives any maximum of the density on a bond between two like atoms of a non-metal or metalloid to those atoms.", "The values leave out spin–orbit coupling.", "The remaining notes are on the crystal's structure and ground state.", "The gap in r²SCAN+U may be too narrow, but a U on Mo or W can also open a gap in a crystal that is really a metal.", "The magnetic orders were compared without spin–orbit coupling, which is strong on W, and can change which is lowest.", "r²SCAN+U can choose the wrong magnetic order, or give one to a crystal that really has none.", "A U can give moments to a compound with one d electron that really has none, as it does the metal SrVO₃, and VO₂, whose ions really pair."], "caution": "The crystal's structure or ground state is in some doubt; see the notes after the results.", "values": {"mean_charges_e": {"Ac": 2.27, "W": 2.87, "O": -1.38}, "charges_of_unlike_sites_e": {"O1": -1.46, "O2": -1.32, "O3": -1.47, "O4": -1.36}, "mean_basin_volumes_Å3": {"Ac": 21.6, "W": 10.5, "O": 15.1}}, "structure": {"cell": {"a": 7.953, "b": 11.353, "c": 8.01}, "sites": [["Ac", "4a", 0, 0, 0], ["Ac", "8g", 0.2343, 0.2662, 0.25], ["W", "4b", 0, 0.5, 0], ["O", "4c", 0, 0.1314, 0.25], ["O", "4c", 0, 0.4461, 0.25], ["O", "4c", 0, 0.8702, 0.25], ["O", "16h", 0.1845, 0.3836, 0.5242]], "relaxed_in": "r²SCAN+U (U = 3 eV on W)", "starting_structure": "a calculated one from the Alexandria database"}, "ground_state": {"method": "r²SCAN+U", "program": "our DFT code", "energy_above_hull_meV_per_atom": 41, "magnetic_order": "antiferromagnetic"}, "notes_on_the_results": {"notes": ["The remaining notes are on the crystal's structure and ground state.", "The lowest calculated mixture of competing phases rests on the fitted energy of W, with which that metal's compounds are usually off by 0.1 eV for each of its atoms, and seldom by over 0.3. Alloys and other metal-rich compounds of W are left out in r²SCAN+U, and one of them might lower the mixture."]}, "run_times": {"this_property": ["Our DFT code, r²SCAN+U single point with Bader charges (22 atoms, 128 k-points, spin-polarised): 40 s on 16 vCPUs (AMD EPYC)."]}}